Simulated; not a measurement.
{"formula": "C13H18N6O", "space_group": "P-1", "property": "band gap", "method": {"name": "HSE06, without phonons or spin–orbit coupling, but for the values that name the coupling", "program": "dft", "known_error": ""}, "notes": ["HSE06's band edges were sought on its k-mesh, at points where the ground state's bands lie at or near their edges, and where its own levels pointed to a narrower gap. So a place that symmetry doesn't fix is usually taken from those bands, and is only rough.", "Coordinates of k are in the reciprocal axes of the conventional cell."], "values": {"band_gap_eV": 3.9, "gap_type": "indirect, but nearly direct", "valence_top_at": "zone-boundary point k = (0.5, 0.5, 0)", "conduction_bottom_at": "near k = (0.33, 0.5, −0.21)", "least_direct_gap_eV": 3.91, "least_direct_gap_at": "near k = (0.41, 0.51, −0.06)", "band_gap_with_spin_orbit_eV": 3.9}, "structure": {"cell": {"a": 9.363, "b": 9.374, "c": 9.419, "alpha": 82.58, "beta": 63.58, "gamma": 61.54}, "sites": [["C", "2i", 0.0211, 0.1683, 0.404], ["C", "2i", 0.0581, 0.4218, 0.3274], ["C", "2i", 0.1221, 0.4618, 0.6502], ["C", "2i", 0.2023, 0.7777, 0.8794], ["C", "2i", 0.2233, 0.9952, 0.699], ["C", "2i", 0.2203, 0.7369, 0.0184], ["C", "2i", 0.252, 0.9536, 0.9581], ["C", "2i", 0.2971, 0.1995, 0.3212], ["C", "2i", 0.2847, 0.0868, 0.9678], ["C", "2i", 0.3106, 0.323, 0.9006], ["C", "2i", 0.3345, 0.3287, 0.2822], ["C", "2i", 0.4184, 0.3545, 0.6045], ["C", "2i", 0.4616, 0.331, 0.7469], ["H", "2i", -0.0064, 0.8641, 0.6941], ["H", "2i", 0.0989, 0.0563, 0.4432], ["H", "2i", 0.1123, 0.7598, 0.4996], ["H", "2i", 0.0961, 0.1072, 0.7273], ["H", "2i", 0.1455, 0.3358, 0.6481], ["H", "2i", 0.184, 0.7184, 0.8024], ["H", "2i", 0.2433, 0.9114, 0.6138], ["H", "2i", 0.1898, 0.4426, 0.9312], ["H", "2i", 0.2122, 0.6369, 0.0871], ["H", "2i", 0.3267, 0.0801, 0.0616], ["H", "2i", 0.3331, 1.0266, 0.6482], ["H", "2i", 0.3276, 0.8248, 0.216], ["H", "2i", 0.3519, 0.3008, 0.9972], ["H", "2i", 0.3763, 0.0717, 0.3286], ["H", "2i", 0.4238, 0.2415, 0.5762], ["H", "2i", 0.4595, 0.3297, 0.2516], ["H", "2i", 0.4769, 0.4347, 0.7679], ["H", "2i", 0.4743, 0.629, 0.4969], ["O", "2i", 0.3732, 0.8155, 0.2955], ["N", "2i", 0.1209, 0.2602, 0.3501], ["N", "2i", 0.186, 0.466, 0.2877], ["N", "2i", 0.2225, 0.9151, 0.8421], ["N", "2i", 0.2454, 0.4954, 0.6338], ["N", "2i", 0.2514, 0.8462, 0.0659], ["N", "2i", 0.267, 0.2018, 0.8781]], "relaxed_in": "r²SCAN+rVV10", "starting_structure": "a measured one from the Crystallography Open Database"}, "ground_state": {"method": "r²SCAN+rVV10", "program": "dft", "energy_above_hull_meV_per_atom": 214, "band_gap_eV": 3.07, "magnetic_order": "none"}, "notes_on_the_results": {"notes": ["At their nearest, the two edges' k-points lie 0.16 Å⁻¹ apart.", "Spin–orbit coupling doesn't change the gap in r²SCAN on this structure, and so is taken not to change HSE06's.", "The remaining notes are on the crystal's structure and ground state.", "Its volume ends 8% smaller than in the measured structure from which it began. The calculation leaves out thermal and zero-point expansion."]}, "run_times": {"this_property": ["HSE06 single point with band energies (76 atoms, 8 k-points, bands at 6 k-points): 42 s on 32 vCPUs (Intel Xeon).", "r²SCAN single point, 2 runs (76 atoms): 14 s (3×3×3 k-mesh) and 36 s (4×4×4 k-mesh) on 16 vCPUs (Intel Xeon).", "r²SCAN single point with band energies, 3 runs (76 atoms, 3×3×3 k-mesh): from 30 s (bands at 15 k-points) to 63 s (bands at 107 k-points) on 16 vCPUs (Intel Xeon), summing to 2.1 min.", "r²SCAN+SOC single point with band energies (76 atoms, 3×3×3 k-mesh, with a search for the band edges over many further k-points): 79 s on 16 vCPUs (Intel Xeon).", "Together these used 91 vCPU-minutes.", "Of these, the runs added for a study of the band edges with spin–orbit coupling (methods run: r²SCAN, r²SCAN+SOC) used 68 vCPU-minutes.", "A calculation may also rest on runs that weren't added for it."]}}